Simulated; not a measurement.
{"formula": "AlN", "crystal": "AlN", "space_group": "P6_3mc", "property": "how much a point defect lowers the lattice thermal conductivity", "of": {"defect": "P on Al's site", "site": "2b (0.3333, 0.6667, 0.0017)", "charge": 2, "unpaired_electrons": 0, "guest's_distance_from_that_site_in_r²SCAN_Å": 0.01, "masses_amu": {"P": 31.0, "Al": 27.0}, "1e20_per_cm3_as_percent_of_the_atoms": 0.1}, "series": ["Defects on Al's site in AlN, at a charge of +2, as scatterers of heat", "P on Al's site in AlN, at each charge, as a scatterer of heat", "P on Al's site in different crystals, at a charge of +2, as a scatterer of heat"], "method": {"programs": "VASP 6.6.1 for the forces, phono3py 4.13 for three-phonon scattering and the Boltzmann equation, FourPhonon 1.3 for four-phonon scattering, and our own scripts for the sum over the three lowest branches, isotope scattering (by Tamura's formula), relaxations, force constants and T-matrix", "steps": ["The defect's spin and starting structure were taken from a separate search of ours in VASP, among several structures. By that search's energies in r²SCAN, set against HSE06's band edges, this is its stable charge for Fermi levels from 0 to 4.06 eV above the valence-band top, in a gap of 5.6 eV.", "It was relaxed in r²SCAN in supercells of 72 and 192 sites, and from r²SCAN's structure in HSE06 and in PBEsol in 72, each at that method's own lattice constants, in a uniform background charge. Since one k-point can distort a defect in the small supercell, r²SCAN relaxed it there with 3 symmetric ones, and the force that one alone then leaves was taken out of the other two methods' relaxations. Its distances and stretching constants are given for the large supercell in r²SCAN, and for the small one in the other two.", "In each of those, force constants were calculated for the guest and its first neighbours, and for any far-moved or spin-bearing atoms and their neighbours, by moves of ±0.02 Å, with symmetry used for equivalent atoms. In r²SCAN's small supercell that was done for the nearest 18 atoms, out to about the second neighbours, and every method takes the outer ones' part from there. HSE06 and PBEsol take the change from the small supercell to the large one from r²SCAN. Further out, to about 9 Å, the change in the force constants comes from the defect's strain and the pure crystal's third-order constants.", "Each phonon's rate of scattering is the T-matrix's, which holds to all orders for one defect in an endless crystal (after Mingo and others, 2010). It's averaged over the defect's orientations, multiplied by the concentration, and added to the phonon's other rates. A rate that is given for a frequency is a weighted mean over the phonons within about 12% of it, each scaled to it as the fourth power (or within about 20% and as the square, for the pure crystal's). So near a sharp resonance it can be far from the rate at that very frequency. Mass and bonds interfere, so their separate parts don't add up to the whole. A resonance here is a frequency at which one scattering channel's phase shift rises through an odd multiple of π/2, where that channel scatters as strongly as it can. It may be sharp or very broad, and is counted only if the shift goes on by at least 0.1π before it falls back. The shifts are found with the crystal's spectrum smoothed over about 0.2% of its highest frequency, so a resonance that needs a sharper feature of that spectrum, such as a flat band's edge, isn't counted. In 200 tests on coarser grids of frequencies and wavevectors, 96% gave the same result within 3%. In the others the lowest resonance moved by up to 60%, or was found on only one grid.", "The pure crystal was relaxed in each method, at 0 K and with no thermal expansion. HSE06's was relaxed in r²SCAN with the hybrid's change in the forces and stress added, as found in a supercell of 72 atoms.", "Its harmonic force constants come from moving each atom by ±0.02 Å, in r²SCAN in a supercell of 192 atoms. HSE06's and PBEsol's are those, plus the method's own difference from r²SCAN in 72 atoms. Each supercell has one k-point, away from Γ, and a cutoff of 420 eV. The dipoles' long-range part has VASP's Born charges in PBEsol, and the electronic permittivity in r²SCAN from our DFT code. It's multiplied by 1.01 in HSE06 and 0.92 in PBEsol, as fitted to their distant force constants.", "Its third- and fourth-order constants were fitted to the forces in small, randomly shaken supercells, in r²SCAN and in PBEsol. HSE06 has no fit of its own. It takes r²SCAN's, with the third order multiplied by 0.99, the ratio of the two methods' cubic forces in one shaken supercell.", "The conductivity is the lattice's alone, with three-phonon, four-phonon and natural isotope scattering, and is a mean over directions unless one is named. Relaxation times were summed over a mesh of 10,625 wavevectors, except in the three lowest branches, which our own script summed over 6,000 distinct ones that crowd towards Γ. There the three- and four-phonon rates are interpolated, with the three-phonon ones near Γ calculated on meshes two and four times as fine. For longer waves than were calculated, both are taken to fall as the square of the frequency. What the full solution of the Boltzmann equation adds to the relaxation times' result was taken from a mesh of 2,025 wavevectors, and the tunnelling between branches was added."], "known_error": "This method missed our pass mark against measurements at 300 K. For 11 impurities that give few free carriers, r²SCAN's added thermal resistivity is typically off by a factor of 1.6, either way, where the mark was 1.5. The worst three are off by 2.5 to 3, and the conductivity itself typically by 22%. Of 21 pairs of their samples that differ clearly, 15 are in the right order. A twelfth impurity gave no result. It's much worse for dopants that give free carriers. For five in Si, 3C-SiC and GaN, the measured added resistivity is typically four times r²SCAN's, and can be far more, probably because the carriers' own scattering is left out. So these values aren't those of a crystal with that many free carriers. The change in the force constants is cut off beyond the nearest atoms, in every method alike. Against r²SCAN's own forces for a frozen sound wave, on ten dopants, that put the bonds' part of the scattering off by about 10% in the middle of the acoustic band, and by a typical factor of 1.5 (2.7 at worst) at the lowest frequencies tested, either way. Against published calculations of 12 defects, r²SCAN's added resistivity is within 40% for nine. For three shallow dopants it's about two to four times smaller than theirs, which we haven't explained."}, "results": {"r²SCAN": {"mean_conductivity_at_300_K_without_free_carriers_W_per_m_K": {"pure": 339, "1e17 per cm³": 339, "1e18 per cm³": 338, "1e19 per cm³": 326, "1e20 per cm³": 256, "1e21 per cm³": 135}, "defects_per_cm3_that_lower_it_by": {"a tenth": 2.8e+19, "half": 4.9e+20}, "with_1e20_defects_per_cm3": {"fall_at_300_K_percent": 25, "added_thermal_resistivity_at_300_K_m_K_per_kW": 0.96, "conductivity_at_300_K_with_part_of_the_scattering_W_per_m_K": {"the change of mass alone": 333, "the change of the bonds alone": 254}, "other_conductivities_W_per_m_K": {"across c, at 300 K": {"pure": 347, "with_defects": 264}, "along c, at 300 K": {"pure": 324, "with_defects": 238}, "at 200 K": {"pure": 724, "with_defects": 463}, "at 400 K": {"pure": 219, "with_defects": 177}, "at 600 K": {"pure": 129, "with_defects": 112}, "with boundaries that limit free paths to 20 nm, at 300 K": {"pure": 36.8, "with_defects": 31.5}, "with boundaries that limit free paths to 100 nm, at 300 K": {"pure": 103, "with_defects": 77.5}, "with boundaries that limit free paths to 1000 nm, at 300 K": {"pure": 227, "with_defects": 161}}, "below_which_half_of_the_heat_is_carried_by_relaxation_times_at_300_K": {"frequency_THz": {"pure": 5.4}, "free_path_nm": {"pure": 280}}, "mean_scattering_rates_of_phonons_at_300_K_per_ns": {"2 THz": {"by_the_defects": 0.044, "by_their_mass_alone": 0.0025, "by_their_bonds_alone": 0.041, "in_the_pure_crystal": 3.2}, "3 THz": {"by_the_defects": 0.3, "by_their_mass_alone": 0.014, "by_their_bonds_alone": 0.29, "in_the_pure_crystal": 7.0}, "4 THz": {"by_the_defects": 1.2, "by_their_mass_alone": 0.047, "by_their_bonds_alone": 1.2, "in_the_pure_crystal": 13}, "6 THz": {"by_the_defects": 10, "by_their_mass_alone": 0.37, "by_their_bonds_alone": 10, "in_the_pure_crystal": 32}, "8 THz": {"by_the_defects": 53, "by_their_mass_alone": 2.5, "by_their_bonds_alone": 55, "in_the_pure_crystal": 63}, "12 THz": {"by_the_defects": 65, "by_their_mass_alone": 2.9, "by_their_bonds_alone": 69, "in_the_pure_crystal": 150}}}, "lowest_resonance": "none up to 13 THz, below which over 90% of the pure crystal's heat is carried", "the_guest's_neighbours": [{"to": "4 N", "distance_Å": 1.69, "stretching_constant_eV_per_Å2": 13.7}], "Al's_neighbours_in_the_pure_crystal": [{"to": "3 N", "distance_Å": 1.89, "stretching_constant_eV_per_Å2": 9.0}, {"to": "1 N", "distance_Å": 1.9, "stretching_constant_eV_per_Å2": 8.2}], "principal_stiffnesses_against_moving_that_atom_alone_eV_per_Å2": {"P": [38.8, 40.2, 40.2], "Al in the pure crystal": [20.8, 23.0, 23.0]}}, "HSE06": {"mean_conductivity_at_300_K_without_free_carriers_W_per_m_K": {"pure": 334, "1e17 per cm³": 334, "1e18 per cm³": 333, "1e19 per cm³": 321, "1e20 per cm³": 251, "1e21 per cm³": 132}, "defects_per_cm3_that_lower_it_by": {"a tenth": 2.8e+19, "half": 4.8e+20}, "with_1e20_defects_per_cm3": {"fall_at_300_K_percent": 25, "added_thermal_resistivity_at_300_K_m_K_per_kW": 0.99, "conductivity_at_300_K_with_part_of_the_scattering_W_per_m_K": {"the change of mass alone": 329, "the change of the bonds alone": 250}, "other_conductivities_W_per_m_K": {"across c, at 300 K": {"pure": 342, "with_defects": 259}, "along c, at 300 K": {"pure": 320, "with_defects": 235}, "at 200 K": {"pure": 712, "with_defects": 453}, "at 400 K": {"pure": 216, "with_defects": 175}, "at 600 K": {"pure": 127, "with_defects": 111}, "with boundaries that limit free paths to 20 nm, at 300 K": {"pure": 36.8, "with_defects": 31.4}, "with boundaries that limit free paths to 100 nm, at 300 K": {"pure": 102, "with_defects": 76.7}, "with boundaries that limit free paths to 1000 nm, at 300 K": {"pure": 224, "with_defects": 159}}, "below_which_half_of_the_heat_is_carried_by_relaxation_times_at_300_K": {"frequency_THz": {"pure": 5.3}, "free_path_nm": {"pure": 280}}, "mean_scattering_rates_of_phonons_at_300_K_per_ns": {"2 THz": {"by_the_defects": 0.048, "by_their_mass_alone": 0.0026, "by_their_bonds_alone": 0.045, "in_the_pure_crystal": 3.3}, "3 THz": {"by_the_defects": 0.33, "by_their_mass_alone": 0.014, "by_their_bonds_alone": 0.31, "in_the_pure_crystal": 7.1}, "4 THz": {"by_the_defects": 1.3, "by_their_mass_alone": 0.049, "by_their_bonds_alone": 1.3, "in_the_pure_crystal": 14}, "6 THz": {"by_the_defects": 11, "by_their_mass_alone": 0.38, "by_their_bonds_alone": 11, "in_the_pure_crystal": 32}, "8 THz": {"by_the_defects": 55, "by_their_mass_alone": 2.4, "by_their_bonds_alone": 57, "in_the_pure_crystal": 65}, "12 THz": {"by_the_defects": 66, "by_their_mass_alone": 2.9, "by_their_bonds_alone": 70, "in_the_pure_crystal": 150}}}, "lowest_resonance": "none up to 13 THz, below which over 90% of the pure crystal's heat is carried", "the_guest's_neighbours": [{"to": "4 N", "distance_Å": 1.69, "stretching_constant_eV_per_Å2": 14.3}], "Al's_neighbours_in_the_pure_crystal": [{"to": "3 N", "distance_Å": 1.89, "stretching_constant_eV_per_Å2": 8.8}, {"to": "1 N", "distance_Å": 1.9, "stretching_constant_eV_per_Å2": 7.9}], "principal_stiffnesses_against_moving_that_atom_alone_eV_per_Å2": {"P": [40.2, 41.7, 41.7], "Al in the pure crystal": [20.6, 22.8, 22.8]}}, "PBEsol": {"mean_conductivity_at_300_K_without_free_carriers_W_per_m_K": {"pure": 308, "1e17 per cm³": 308, "1e18 per cm³": 307, "1e19 per cm³": 296, "1e20 per cm³": 230, "1e21 per cm³": 116}, "defects_per_cm3_that_lower_it_by": {"a tenth": 2.8e+19, "half": 4.4e+20}, "with_1e20_defects_per_cm3": {"fall_at_300_K_percent": 25, "added_thermal_resistivity_at_300_K_m_K_per_kW": 1.1, "conductivity_at_300_K_with_part_of_the_scattering_W_per_m_K": {"the change of mass alone": 303, "the change of the bonds alone": 229}, "other_conductivities_W_per_m_K": {"across c, at 300 K": {"pure": 314, "with_defects": 237}, "along c, at 300 K": {"pure": 297, "with_defects": 217}, "at 200 K": {"pure": 644, "with_defects": 402}, "at 400 K": {"pure": 201, "with_defects": 162}, "at 600 K": {"pure": 118, "with_defects": 103}, "with boundaries that limit free paths to 20 nm, at 300 K": {"pure": 35.5, "with_defects": 30.6}, "with boundaries that limit free paths to 100 nm, at 300 K": {"pure": 97.6, "with_defects": 74.0}, "with boundaries that limit free paths to 1000 nm, at 300 K": {"pure": 211, "with_defects": 150}}, "below_which_half_of_the_heat_is_carried_by_relaxation_times_at_300_K": {"frequency_THz": {"pure": 5.2}, "free_path_nm": {"pure": 260}}, "mean_scattering_rates_of_phonons_at_300_K_per_ns": {"2 THz": {"by_the_defects": 0.067, "by_their_mass_alone": 0.003, "by_their_bonds_alone": 0.063, "in_the_pure_crystal": 3.7}, "3 THz": {"by_the_defects": 0.45, "by_their_mass_alone": 0.016, "by_their_bonds_alone": 0.43, "in_the_pure_crystal": 7.8}, "4 THz": {"by_the_defects": 1.8, "by_their_mass_alone": 0.057, "by_their_bonds_alone": 1.7, "in_the_pure_crystal": 15}, "6 THz": {"by_the_defects": 15, "by_their_mass_alone": 0.5, "by_their_bonds_alone": 15, "in_the_pure_crystal": 36}, "8 THz": {"by_the_defects": 56, "by_their_mass_alone": 2.2, "by_their_bonds_alone": 59, "in_the_pure_crystal": 70}, "12 THz": {"by_the_defects": 59, "by_their_mass_alone": 2.6, "by_their_bonds_alone": 61, "in_the_pure_crystal": 180}}}, "lowest_resonance": "none up to 12 THz, below which over 90% of the pure crystal's heat is carried", "the_guest's_neighbours": [{"to": "4 N", "distance_Å": 1.7, "stretching_constant_eV_per_Å2": 13.5}], "Al's_neighbours_in_the_pure_crystal": [{"to": "3 N", "distance_Å": 1.89, "stretching_constant_eV_per_Å2": 8.8}, {"to": "1 N", "distance_Å": 1.9, "stretching_constant_eV_per_Å2": 7.9}], "principal_stiffnesses_against_moving_that_atom_alone_eV_per_Å2": {"P": [37.2, 38.7, 38.7], "Al in the pure crystal": [19.6, 21.8, 21.8]}}}, "agreement": "At 300 K, 1e20 of these defects per cm³ lower the mean conductivity by 25% in r²SCAN, 25% in HSE06 and 25% in PBEsol. So the methods agree closely on the added resistivity, whose largest value is 1.14 times the smallest. Beside that of the Al that it replaces, the guest's mean stiffness is 78% higher in r²SCAN, 87% higher in HSE06 and 81% higher in PBEsol. In every method the change of the bonds alone scatters more than that of mass. None of them has a resonance in the range that was searched.", "structure": {"host": {"cell_in_Å": {"r²SCAN": {"a": 3.105, "c": 4.976}, "HSE06": {"a": 3.104, "c": 4.975}, "PBEsol": {"a": 3.113, "c": 4.982}}, "sites_in_r²SCAN": [["Al", "2b", 0.3333, 0.6667, 0.0017], ["N", "2b", 0.3333, 0.6667, 0.3833]], "starting_structure": "a measured one from the Crystallography Open Database"}, "the_guest's_place_in_r²SCAN_as_fractions_of_the_cell": [0.333, 0.667, 0.003], "nearby_atoms_in_r²SCAN_in_Å_from_the_guest_with_x_along_a_and_y_in_the_plane_of_a_and_b": [["P", 0.0, 0.0, 0.0], ["N", 0.0, 0.0, 1.69], ["N", 1.38, -0.8, -0.55], ["N", 0.0, 1.6, -0.55], ["N", -1.38, -0.8, -0.55], ["Al", 1.59, -0.92, 2.47], ["Al", 0.0, 1.83, 2.47], ["Al", -1.59, -0.92, 2.47], ["Al", 1.53, -0.88, -2.55], ["Al", 0.0, 1.77, -2.55], ["Al", -1.53, -0.88, -2.55], ["N", 0.0, 0.0, -3.12], ["Al", -1.59, 2.69, 0.01], ["Al", 1.53, -2.72, 0.01], ["Al", 3.12, 0.04, 0.01], ["Al", 1.59, 2.69, 0.01], ["Al", -3.12, 0.04, 0.01], ["Al", -1.53, -2.72, 0.01]]}, "notes": {"on all the methods": ["These values are for this defect alone, spread at random, with no clusters or precipitates. The higher concentrations may be far more than the crystal can dissolve.", "A charged defect comes with free carriers or with other defects that balance its charge, and their own scattering is left out, as is any heat that carriers conduct. For a shallow dopant, the free carriers can scatter more than the dopant does.", "The charge's pull on the ions is included only within the supercell. In 16 tests in r²SCAN, carrying it on to 11 Å by Coulomb's law typically raised the added resistivity by about 10% (from −4 to +21%), so it's probably a little low here, unless other charges screen that pull. The rates at the lowest frequencies typically rose by half, and at most nearly threefold, while some others fell. In 56 more tests it moved the lowest resonance by over 10% in about a tenth, and at most by a factor of two.", "Spin–orbit coupling is left out.", "In r²SCAN, the added resistivity at 1e20 per cm³ changes by 1.5% without the finest mesh of wavevectors, by relaxation times, and by 12% if the second neighbours' own force constants come from the strain alone.", "The pure crystal's own force constants and scattering rates were calculated once beforehand, in 203 core-hours, which the runs below leave out.", "VASP prints its BRMIX warning once in a charged cell's first, rough run, since that starts from neutral atoms' density. That one is harmless."]}, "run_times": ["r²SCAN relaxation in VASP, 2 runs (72 to 192 atoms): 538 to 756 s each on 32 vCPUs (AMD EPYC).", "r²SCAN relaxation in VASP (72 atoms): 82 s on 16 vCPUs (AMD EPYC).", "r²SCAN force constants in VASP (72 atoms): 1,518 s on 16 vCPUs (AMD EPYC).", "the change in the force constants, and the supercell's stability, 4 runs: 1 to 2 s each on 4 vCPUs (AMD EPYC, Intel Xeon).", "r²SCAN force constants in VASP, 2 runs (192 atoms): 1,137 to 1,320 s each on 32 vCPUs (AMD EPYC, Intel Xeon).", "the T-matrix, and the Boltzmann equation in phono3py, 3 runs: 198 to 240 s each on 16 vCPUs (AMD EPYC, Intel Xeon).", "the scattering's phase shifts, for any resonances, 3 runs: 70 to 82 s each on 16 vCPUs (Intel Xeon).", "HSE06 relaxation in VASP (72 atoms): 424 s on 16 vCPUs (AMD EPYC).", "HSE06 force constants in VASP (72 atoms): 1,609 s on 16 vCPUs (Intel Xeon).", "PBEsol relaxation in VASP (72 atoms): 59 s on 16 vCPUs (AMD EPYC).", "PBEsol force constants in VASP (72 atoms): 302 s on 16 vCPUs (AMD EPYC)."]}